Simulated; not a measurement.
{"formula": "Ca4SbTe3", "space_group": "Pm-3m", "property": "orbital make-up of the electronic states", "method": {"name": "r²SCAN+rVV10, with Löwdin's projections of the states", "program": "our DFT code", "known_error": "In our tests on 61 crystals, our DFT code and VASP agreed within 0.05 eV on a centre and 1 point on a share nine times in ten, but another choice of orbitals often changes a share by 10 to 60% of itself, and typically moves a centre by 0.1 eV, or by 0.3 for an early metal's d and 0.7 for a metal's p."}, "notes": ["Our DFT code projects the states on free atoms' orbitals, made orthogonal by Löwdin's method, and our own script averages over energy, so counts and shares are approximate.", "A shell's centre is the mean energy of the middle 80% of its filled states, over all its element's atoms, and its marks are the means around their 10% and 90% points. Its count includes its share of the bonds, so a formally empty shell has one too.", "Energies are from the Fermi level, and states are counted down to −17 eV. A shell may have gaps between its marks, so its centre is a mean and needn't be a level. Weight in a distant band can pull a mark far out, and the centre too.", "Densities of states are of both spins, and are converged to about 5%, except beside narrow peaks and in dips. Those at the Fermi level are averaged over about 0.1 eV, so beside a steep edge they take in its tail.", "The rest of the states lies in shells that aren't named, such as most elements' outer s, or in no orbital, as between the atoms. Most metals' empty p shells aren't projected on, so their neighbours' counts and shares take in part of that weight.", "The empty d shell of Ca is projected on for the shares, and not for the counts.", "The d shell of Ca is wide enough to take in part of the neighbours' states, so its weight at the Fermi level can be too high.", "These states are calculated without spin–orbit coupling, which would split Sb 5p and Te 5p."], "structure": {"cell": {"a": 6.347}, "sites": [["Ca", "1a", 0, 0, 0], ["Ca", "3c", 0, 0.5, 0.5], ["Sb", "1b", 0.5, 0.5, 0.5], ["Te", "3d", 0.5, 0, 0]], "relaxed_in": "r²SCAN+rVV10", "starting_structure": "a calculated one from the Alexandria database"}, "values": {"filled_shells": {"Sb 5s": {"electrons_per_atom": 1.8, "centre_eV": -7.91, "lower_mark_eV": -8.0, "upper_mark_eV": -7.3}, "Sb 5p": {"electrons_per_atom": 4.6, "centre_eV": -0.67, "lower_mark_eV": -2.4, "upper_mark_eV": -0.1}, "Te 5s": {"electrons_per_atom": 1.8, "centre_eV": -10.24, "lower_mark_eV": -10.5, "upper_mark_eV": -10.0}, "Te 5p": {"electrons_per_atom": 5.3, "centre_eV": -1.8, "lower_mark_eV": -2.8, "upper_mark_eV": -0.9}}, "states_at_the_fermi_level_per_eV_per_atom": 0.54, "mean_states_per_eV_per_atom_in_ranges_from_the_fermi_level": {"−1.5 to 0 eV": 0.96, "−0.3 to 0 eV": 0.73, "0 to 0.3 eV": 0.33, "0 to 1.5 eV": 0.084}, "shares_at_the_fermi_level_percent": {"Sb 5p": 60, "Te 5p": 23, "Ca 3d": 15, "the rest": 2}, "states_at_the_fermi_level_per_eV_per_atom_of_its_element": {"Ca 3d": 0.16, "Sb 5s": 0.004, "Sb 5p": 2.59, "Te 5s": 0.002, "Te 5p": 0.33}}, "ground_state": {"method": "r²SCAN+rVV10", "program": "our DFT code", "energy_above_hull_meV_per_atom": 105, "magnetic_order": "none"}, "notes_on_the_results": {"notes": ["Within 1.5 eV of the Fermi level the density of states, per eV and atom and averaged over about 0.1 eV, is highest (1.98) at −1.25 eV. It stays above half of that from −1.48 to −1.07 eV. Within 1.5 eV of the Fermi level it is lowest (0.000) at +1.25 eV.", "The remaining notes are on the crystal's structure and ground state.", "Spin–orbit coupling takes the ground state's density of states at the Fermi level from 0.54 to 0.42 per eV per atom."]}, "run_times": {"this_property": ["Our DFT code, r²SCAN+rVV10 single point with density of states, 2 runs (8 atoms, 6×6×6 k-mesh, 11×11×11 k-mesh for the density of states): 11 s each on 16 vCPUs.", "Of these, the runs added for the analysis of the shells (methods run: r²SCAN+rVV10) used 2.9 vCPU-minutes.", "Of these, the runs added for the analysis of the Fermi level (methods run: r²SCAN+rVV10) used 2.9 vCPU-minutes.", "A calculation may also rest on runs that weren't added for it."]}}